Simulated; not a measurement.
{"formula": "In2GeTe6", "space_group": "C2/c", "property": "orbital make-up of the electronic states", "method": {"name": "r²SCAN+rVV10, with Löwdin's projections of the states", "program": "our DFT code", "known_error": "In our tests on 61 crystals, our DFT code and VASP agreed within 0.05 eV on a centre and 1 point on a share nine times in ten, but another choice of orbitals often changes a share by 10 to 60% of itself, and typically moves a centre by 0.1 eV, or by 0.3 for an early metal's d and 0.7 for a metal's p."}, "notes": ["Our DFT code projects the states on free atoms' orbitals, made orthogonal by Löwdin's method, and our own script averages over energy, so counts and shares are approximate.", "A shell's centre is the mean energy of the middle 80% of its filled states, over all its element's atoms, and its marks are the means around their 10% and 90% points. Its count includes its share of the bonds, so a formally empty shell has one too.", "Energies are from the valence-band top, and states are counted down to −17 eV. A shell may have gaps between its marks, so its centre is a mean and needn't be a level. Weight in a distant band can pull a mark far out, and the centre too.", "The shares of the highest filled and the lowest empty state are means over any states that are degenerate with them. Those within 0.3 eV can differ, since a flatter band nearby can outweigh that state.", "The rest of the states lies in shells that aren't named, such as most elements' outer s, or in no orbital, as between the atoms.", "These states are calculated without spin–orbit coupling, which would split In 5p and Te 5p.", "The remaining notes are on the crystal's structure and ground state.", "Without spin–orbit coupling, a narrow gap in r²SCAN+rVV10 of a compound of Sb, Te, Hg or Tl can be too wide as well as too narrow."], "structure": {"cell": {"a": 14.448, "b": 13.701, "c": 7.856, "beta": 119.39}, "sites": [["In", "8f", 0.2032, 0.1089, 0.453], ["Ge", "4e", 0, 0.3569, 0.25], ["Te", "8f", 0.082, 0.058, 0.6351], ["Te", "8f", 0.12, 0.4497, 0.5709], ["Te", "8f", 0.1386, 0.2649, 0.1845]], "relaxed_in": "r²SCAN+rVV10", "starting_structure": "a calculated one from the Alexandria database"}, "values": {"filled_shells": {"In 5s": {"electrons_per_atom": 1.2, "centre_eV": -5.73, "lower_mark_eV": -10.8, "upper_mark_eV": -2.7}, "In 5p": {"electrons_per_atom": 1.7, "centre_eV": null, "lower_mark_eV": null, "upper_mark_eV": -1.2}, "Ge 4s": {"electrons_per_atom": 1.4, "centre_eV": -9.12, "lower_mark_eV": -12.5, "upper_mark_eV": -6.0}, "Ge 4p": {"electrons_per_atom": 2.4, "centre_eV": null, "lower_mark_eV": null, "upper_mark_eV": -1.8}, "Te 5s": {"electrons_per_atom": 1.8, "centre_eV": -10.84, "lower_mark_eV": -12.5, "upper_mark_eV": -6.2}, "Te 5p": {"electrons_per_atom": 4.2, "centre_eV": -2.32, "lower_mark_eV": -5.2, "upper_mark_eV": -0.5}}, "shares_within_0.3_eV_of_the_valence_band_top_percent": {"Te 5p": 91, "In 5p": 3, "Ge 4p": 1, "Te 5s": 1, "In 5s": 1, "Ge 4s": 1, "the rest": 2}, "shares_within_0.3_eV_of_the_conduction_band_bottom_percent": {"Te 5p": 61, "In 5s": 17, "Ge 4s": 6, "In 5p": 6, "Te 5s": 4, "Ge 4p": 2, "the rest": 4}, "shares_of_the_highest_filled_state_percent": {"Te 5p": 95, "In 5p": 2, "Ge 4p": 1, "Te 5s": 1, "the rest": 2}, "shares_of_the_lowest_empty_state_percent": {"Te 5p": 57, "In 5s": 28, "In 5p": 3, "Ge 4p": 3, "Te 5s": 2, "Ge 4s": 2, "the rest": 5}}, "ground_state": {"method": "r²SCAN+rVV10", "program": "our DFT code", "energy_above_hull_meV_per_atom": 119, "magnetic_order": "none"}, "notes_on_the_results": {"notes": ["Part of In 5p lies far down, among the s bands, which pull its lower mark down to −11.7 eV, and can pull its centre too, which comes out at −4.56 eV, so neither is given as a value.", "Part of Ge 4p lies far down, among the s bands, which pull its lower mark down to −11.0 eV, and can pull its centre too, which comes out at −4.59 eV, so neither is given as a value."]}, "run_times": {"this_property": ["Our DFT code, r²SCAN+rVV10 single point with density of states (18 atoms, 80 k-points, 288-point k-mesh for the density of states): 84 s on 16 vCPUs (AMD EPYC)."]}}